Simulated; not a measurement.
{"material": "amorphous Hf₀.₈Sr₀.₂O₁.₁N₀.₄₇ on GaN", "family": "amorphous insulators on GaN and silicon carbide", "design": {"channel": "GaN", "host": "Hf", "guest": "Sr", "share": 0.2, "nitrogen": 0.3}, "what": "one periodic stack of amorphous Hf₀.₈Sr₀.₂O₁.₁N₀.₄₇ and GaN(0001), with two interfaces", "formula": "Ga120Hf34Sr8H18N142O52", "method": "Quenched from the melt with the learned potential PET-MAD, and partly relaxed in r²SCAN with the channel's inner planes held. The barriers use this stack's line-up, HSE06 edges for the channel, and dielectric-dependent PBE0 edges for the vibrating glass. The channel is two mirrored halves, whose backs are capped with hydrogen and face each other across a gap.", "check_against_measurements": {"summary": "Barriers for holes were compared with 18 photoemission values from three groups, mostly of simple oxides on GaN. A change of insulator within one group's values was 0.63 eV off, against 1.03 eV for predicting no change, but among the metal oxides alone it was hardly better than predicting no change. Barriers for electrons failed the same check (1.6 eV off, no better than no change), and oxynitrides, the interface's own dipole and the other properties are unchecked.", "properties": {"barrier for holes": {"bar": "missed, with an error in a change of 0.63 eV, where 0.5 was allowed and predicting no change gives 1.03", "least_change_taken_as_resolved": "0.65 eV"}}, "failed": {"barrier for electrons": "an error in a change of 1.63 eV, against a bar of 0.50 and 1.60 for predicting no change"}}, "known_limit": "Against 12 measured cases on GaN and SiC, ten of this method's conduction edges were within about 0.8 eV, as often high as low. MgO's was about 3 eV too low, and that of an oxide of Al and Ti 1.5 eV too high. So a change in the barrier for electrons between insulators was no better than predicting none.", "caveats": ["By our own rule, a cell is partly crystallised if its cations' strongest Bragg peak is over half a perfect crystal's. Glassy ones have 0.15 to 0.4 of it, and some lie between.", "The hybrid's gaps of these glasses can miss those of real films by about 2 eV either way. Silica's is 9.9 eV against a measured 8.9 (Afanas'ev and Stesmans, 2000), and MgO's barriers on GaN are 2.3 eV for holes and 0.1 for electrons, against a measured 1.2 and 2.8 (Supardan and colleagues, 2019)."], "against_photoemission": "This very pair wasn't compared. In the check's HfO₂ on GaN, the barrier for holes is 0.31 eV above the median of 2 series of measurements (whose values span 1.3 eV). Nitrogen moves the valence edge, and this design may miss by another amount.", "quench_ps": 13.8, "partly_crystallised": false, "strongest_bragg_peak_of_the_cations": 0.219, "barriers_ev": {"electrons": 1.338, "holes": -0.085}, "r2scan_gap_at_one_k_point_ev": 1.656, "largest_force_left_ev_angstrom": 0.053, "structure_from_learned_potential": {"lattice_angstrom": [[9.567, 5.524, 0.0], [-9.567, 5.524, 0.0], [0.0, 0.0, 46.673]], "sites_fractional": [["Ga", 0.0013, 0.5039, 0.5999], ["Ga", 0.1659, 0.8348, 0.6008], ["Ga", 0.0003, 0.0013, 0.6018], ["Ga", 0.1689, 0.3364, 0.6], ["Ga", 0.3308, 0.6639, 0.5989], ["Ga", 0.3362, 0.1681, 0.6016], ["Ga", 0.5016, 0.5038, 0.6026], ["Ga", 0.6668, 0.8331, 0.6011], ["Ga", 0.4993, 0.9985, 0.6011], ["Ga", 0.6665, 0.3335, 0.6004], ["Ga", 0.8355, 0.6691, 0.6021], ["Ga", 0.8376, 0.1701, 0.5998], ["N", 0.1676, 0.6704, 0.5865], ["N", 0.3341, 0.0016, 0.5876], ["N", 0.1684, 0.1685, 0.5879], ["N", 0.3357, 0.4997, 0.5871], ["N", 0.5005, 0.8325, 0.5875], ["N", 0.5001, 0.3368, 0.5883], ["N", 0.6677, 0.6672, 0.588], ["N", 0.8331, 0.9998, 0.5874], ["N", 0.6667, 0.1656, 0.588], ["N", 0.8319, 0.5017, 0.5869], ["N", 0.0004, 0.8351, 0.5875], ["N", 0.0036, 0.3364, 0.5865], ["Ga", 0.1665, 0.6673, 0.545], ["Ga", 0.3332, 0.0002, 0.5456], ["Ga", 0.1668, 0.1666, 0.5457], ["Ga", 0.334, 0.4996, 0.5451], ["Ga", 0.5007, 0.8335, 0.5454], ["Ga", 0.4998, 0.3341, 0.5459], ["Ga", 0.6669, 0.6665, 0.5459], ["Ga", 0.8335, 0.9996, 0.5455], ["Ga", 0.6666, 0.1665, 0.5455], ["Ga", 0.8331, 0.5006, 0.5454], ["Ga", 0.9998, 0.8333, 0.5456], ["Ga", 0.0007, 0.3338, 0.5449], ["N", 0.0, 0.5, 0.5318], ["N", 0.1667, 0.8333, 0.5318], ["N", 0.0, 0.0, 0.5318], ["N", 0.1667, 0.3333, 0.5318], ["N", 0.3333, 0.6667, 0.5318], ["N", 0.3333, 0.1667, 0.5318], ["N", 0.5, 0.5, 0.5318], ["N", 0.6667, 0.8333, 0.5318], ["N", 0.5, 0.0, 0.5318], ["N", 0.6667, 0.3333, 0.5318], ["N", 0.8333, 0.6667, 0.5318], ["N", 0.8333, 0.1667, 0.5318], ["Ga", 0.0, 0.5, 0.4899], ["Ga", 0.1667, 0.8333, 0.4899], ["Ga", 0.0, 0.0, 0.4899], ["Ga", 0.1667, 0.3333, 0.4899], ["Ga", 0.3333, 0.6667, 0.4899], ["Ga", 0.3333, 0.1667, 0.4899], ["Ga", 0.5, 0.5, 0.4899], ["Ga", 0.6667, 0.8333, 0.4899], ["Ga", 0.5, 0.0, 0.4899], ["Ga", 0.6667, 0.3333, 0.4899], ["Ga", 0.8333, 0.6667, 0.4899], ["Ga", 0.8333, 0.1667, 0.4899], ["N", 0.1667, 0.6667, 0.4761], ["N", 0.3333, 1.0, 0.4761], ["N", 0.1667, 0.1667, 0.4761], ["N", 0.3333, 0.5, 0.4761], ["N", 0.5, 0.8333, 0.4761], ["N", 0.5, 0.3333, 0.4761], ["N", 0.6667, 0.6667, 0.4761], ["N", 0.8333, 1.0, 0.4761], ["N", 0.6667, 0.1667, 0.4761], ["N", 0.8333, 0.5, 0.4761], ["N", 0.0, 0.8333, 0.4761], ["N", 1.0, 0.3333, 0.4761], ["Ga", 0.1667, 0.6667, 0.4342], ["Ga", 0.3333, 1.0, 0.4342], ["Ga", 0.1667, 0.1667, 0.4342], ["Ga", 0.3333, 0.5, 0.4342], ["Ga", 0.5, 0.8333, 0.4342], ["Ga", 0.5, 0.3333, 0.4342], ["Ga", 0.6667, 0.6667, 0.4342], ["Ga", 0.8333, 1.0, 0.4342], ["Ga", 0.6667, 0.1667, 0.4342], ["Ga", 0.8333, 0.5, 0.4342], ["Ga", 0.0, 0.8333, 0.4342], ["Ga", 1.0, 0.3333, 0.4342], ["N", 0.0, 0.5, 0.4205], ["N", 0.1667, 0.8333, 0.4205], ["N", 0.0, 0.0, 0.4205], ["N", 0.1667, 0.3333, 0.4205], ["N", 0.3333, 0.6667, 0.4205], ["N", 0.3333, 0.1667, 0.4205], ["N", 0.5, 0.5, 0.4205], ["N", 0.6667, 0.8333, 0.4205], ["N", 0.5, 0.0, 0.4205], ["N", 0.6667, 0.3333, 0.4205], ["N", 0.8333, 0.6667, 0.4205], ["N", 0.8333, 0.1667, 0.4205], ["Ga", 0.0, 0.5, 0.3786], ["Ga", 0.1667, 0.8333, 0.3786], ["Ga", 0.0, 0.0, 0.3786], ["Ga", 0.1667, 0.3333, 0.3786], ["Ga", 0.3333, 0.6667, 0.3786], ["Ga", 0.3333, 0.1667, 0.3786], ["Ga", 0.5, 0.5, 0.3786], ["Ga", 0.6667, 0.8333, 0.3786], ["Ga", 0.5, 0.0, 0.3786], ["Ga", 0.6667, 0.3333, 0.3786], ["Ga", 0.8333, 0.6667, 0.3786], ["Ga", 0.8333, 0.1667, 0.3786], ["N", 0.1667, 0.6667, 0.3649], ["N", 0.3333, 1.0, 0.3649], ["N", 0.1667, 0.1667, 0.3649], ["N", 0.3333, 0.5, 0.3649], ["N", 0.5, 0.8333, 0.3649], ["N", 0.5, 0.3333, 0.3649], ["N", 0.6667, 0.6667, 0.3649], ["N", 0.8333, 1.0, 0.3649], ["N", 0.6667, 0.1667, 0.3649], ["N", 0.8333, 0.5, 0.3649], ["N", 0.0, 0.8333, 0.3649], ["N", 1.0, 0.3333, 0.3649], ["H", 0.3333, 1.0, 0.343], ["H", 0.1667, 0.1667, 0.343], ["H", 0.3333, 0.5, 0.343], ["H", 0.5, 0.8333, 0.343], ["H", 0.6667, 0.6667, 0.343], ["H", 0.6667, 0.1667, 0.343], ["H", 0.8333, 0.5, 0.343], ["H", 0.0, 0.8333, 0.343], ["H", 1.0, 0.3333, 0.343], ["Ga", 0.0026, 0.4963, 0.0002], ["Ga", 0.1636, 0.8341, 0.9989], ["Ga", 0.0175, 0.0243, 0.9968], ["Ga", 0.1582, 0.3091, 0.9982], ["Ga", 0.3325, 0.6613, 0.0003], ["Ga", 0.3315, 0.1685, 0.0087], ["Ga", 0.4973, 0.5005, 0.9993], ["Ga", 0.669, 0.8339, 0.007], ["Ga", 0.4988, 0.0062, 0.997], ["Ga", 0.6684, 0.3383, 0.0016], ["Ga", 0.8374, 0.6741, 0.995], ["Ga", 0.8313, 0.1635, 0.0002], ["N", 0.1676, 0.6683, 0.0129], ["N", 0.332, 0.9988, 0.0137], ["N", 0.1699, 0.1656, 0.0196], ["N", 0.3252, 0.4903, 0.0123], ["N", 0.5003, 0.8364, 0.0125], ["N", 0.5011, 0.3361, 0.0144], ["N", 0.6678, 0.6657, 0.0134], ["N", 0.8383, 0.0007, 0.0131], ["N", 0.6633, 0.1664, 0.0134], ["N", 0.8381, 0.5065, 0.0131], ["N", 0.0009, 0.8433, 0.0111], ["N", 0.0003, 0.3281, 0.0138], ["Ga", 0.1661, 0.6667, 0.0553], ["Ga", 0.3328, 0.9978, 0.0562], ["Ga", 0.1654, 0.1666, 0.0591], ["Ga", 0.3312, 0.4972, 0.0548], ["Ga", 0.4986, 0.834, 0.0558], ["Ga", 0.5017, 0.3352, 0.0568], ["Ga", 0.6678, 0.6648, 0.0559], ["Ga", 0.8366, 0.0021, 0.056], ["Ga", 0.6661, 0.1663, 0.0554], ["Ga", 0.8351, 0.5021, 0.055], ["Ga", 0.9997, 0.8353, 0.0539], ["Ga", 0.0008, 0.333, 0.0554], ["N", 0.0, 0.5, 0.0694], ["N", 0.1667, 0.8333, 0.0694], ["N", 0.0, 0.0, 0.0694], ["N", 0.1667, 0.3333, 0.0694], ["N", 0.3333, 0.6667, 0.0694], ["N", 0.3333, 0.1667, 0.0694], ["N", 0.5, 0.5, 0.0694], ["N", 0.6667, 0.8333, 0.0694], ["N", 0.5, 0.0, 0.0694], ["N", 0.6667, 0.3333, 0.0694], ["N", 0.8333, 0.6667, 0.0694], ["N", 0.8333, 0.1667, 0.0694], ["Ga", 0.0, 0.5, 0.1113], ["Ga", 0.1667, 0.8333, 0.1113], ["Ga", 0.0, 0.0, 0.1113], ["Ga", 0.1667, 0.3333, 0.1113], ["Ga", 0.3333, 0.6667, 0.1113], ["Ga", 0.3333, 0.1667, 0.1113], ["Ga", 0.5, 0.5, 0.1113], ["Ga", 0.6667, 0.8333, 0.1113], ["Ga", 0.5, 0.0, 0.1113], ["Ga", 0.6667, 0.3333, 0.1113], ["Ga", 0.8333, 0.6667, 0.1113], ["Ga", 0.8333, 0.1667, 0.1113], ["N", 0.1667, 0.6667, 0.125], ["N", 0.3333, 1.0, 0.125], ["N", 0.1667, 0.1667, 0.125], ["N", 0.3333, 0.5, 0.125], ["N", 0.5, 0.8333, 0.125], ["N", 0.5, 0.3333, 0.125], ["N", 0.6667, 0.6667, 0.125], ["N", 0.8333, 1.0, 0.125], ["N", 0.6667, 0.1667, 0.125], ["N", 0.8333, 0.5, 0.125], ["N", 0.0, 0.8333, 0.125], ["N", 1.0, 0.3333, 0.125], ["Ga", 0.1667, 0.6667, 0.1669], ["Ga", 0.3333, 1.0, 0.1669], ["Ga", 0.1667, 0.1667, 0.1669], ["Ga", 0.3333, 0.5, 0.1669], ["Ga", 0.5, 0.8333, 0.1669], ["Ga", 0.5, 0.3333, 0.1669], ["Ga", 0.6667, 0.6667, 0.1669], ["Ga", 0.8333, 1.0, 0.1669], ["Ga", 0.6667, 0.1667, 0.1669], ["Ga", 0.8333, 0.5, 0.1669], ["Ga", 0.0, 0.8333, 0.1669], ["Ga", 1.0, 0.3333, 0.1669], ["N", 0.0, 0.5, 0.1807], ["N", 0.1667, 0.8333, 0.1807], ["N", 0.0, 0.0, 0.1807], ["N", 0.1667, 0.3333, 0.1807], ["N", 0.3333, 0.6667, 0.1807], ["N", 0.3333, 0.1667, 0.1807], ["N", 0.5, 0.5, 0.1807], ["N", 0.6667, 0.8333, 0.1807], ["N", 0.5, 0.0, 0.1807], ["N", 0.6667, 0.3333, 0.1807], ["N", 0.8333, 0.6667, 0.1807], ["N", 0.8333, 0.1667, 0.1807], ["Ga", 0.0, 0.5, 0.2226], ["Ga", 0.1667, 0.8333, 0.2226], ["Ga", 0.0, 0.0, 0.2226], ["Ga", 0.1667, 0.3333, 0.2226], ["Ga", 0.3333, 0.6667, 0.2226], ["Ga", 0.3333, 0.1667, 0.2226], ["Ga", 0.5, 0.5, 0.2226], ["Ga", 0.6667, 0.8333, 0.2226], ["Ga", 0.5, 0.0, 0.2226], ["Ga", 0.6667, 0.3333, 0.2226], ["Ga", 0.8333, 0.6667, 0.2226], ["Ga", 0.8333, 0.1667, 0.2226], ["N", 0.1667, 0.6667, 0.2363], ["N", 0.3333, 1.0, 0.2363], ["N", 0.1667, 0.1667, 0.2363], ["N", 0.3333, 0.5, 0.2363], ["N", 0.5, 0.8333, 0.2363], ["N", 0.5, 0.3333, 0.2363], ["N", 0.6667, 0.6667, 0.2363], ["N", 0.8333, 1.0, 0.2363], ["N", 0.6667, 0.1667, 0.2363], ["N", 0.8333, 0.5, 0.2363], ["N", 0.0, 0.8333, 0.2363], ["N", 1.0, 0.3333, 0.2363], ["H", 0.3333, 1.0, 0.2582], ["H", 0.1667, 0.1667, 0.2582], ["H", 0.3333, 0.5, 0.2582], ["H", 0.5, 0.8333, 0.2582], ["H", 0.6667, 0.6667, 0.2582], ["H", 0.6667, 0.1667, 0.2582], ["H", 0.8333, 0.5, 0.2582], ["H", 0.0, 0.8333, 0.2582], ["H", 1.0, 0.3333, 0.2582], ["O", 0.6683, 0.2124, 0.7417], ["Hf", 0.1831, 0.1703, 0.662], ["Hf", 0.4282, 0.3732, 0.8854], ["Sr", 0.5237, 0.1082, 0.9006], ["Hf", 0.0052, 0.8412, 0.6666], ["O", 0.475, 0.9732, 0.6406], ["O", 0.254, 0.6854, 0.8183], ["O", 0.1446, 0.8044, 0.8515], ["O", 0.9574, 0.3682, 0.7465], ["O", 0.7136, 0.5288, 0.6911], ["O", 0.1833, 0.3481, 0.6423], ["Hf", 0.8102, 0.189, 0.7187], ["O", 0.8043, 0.1471, 0.9615], ["N", 0.0155, 0.4247, 0.8597], ["Hf", 0.2201, 0.8684, 0.7286], ["Hf", 0.0254, 0.5943, 0.8348], ["Hf", 0.7011, 0.6125, 0.858], ["N", 0.8718, 0.3738, 0.6915], ["O", 0.8678, 0.1753, 0.6392], ["Hf", 0.9269, 0.7773, 0.7753], ["O", 0.8488, 0.5025, 0.9146], ["O", 0.256, 0.392, 0.8865], ["O", 0.3017, 0.3366, 0.6909], ["O", 0.6698, 0.3469, 0.9616], ["N", 0.7846, 0.2271, 0.9064], ["Hf", 0.6792, 0.6755, 0.6688], ["N", 0.8407, 0.8489, 0.6899], ["O", 0.5091, 0.5048, 0.9608], ["N", 0.0005, 0.0908, 0.8594], ["O", 0.6406, 0.2429, 0.7959], ["N", 0.8417, 0.5478, 0.8516], ["Sr", 0.4897, 0.5041, 0.798], ["N", 0.8413, 0.0447, 0.7401], ["Hf", 0.4227, 0.1924, 0.8362], ["O", 0.205, 0.0275, 0.8224], ["N", 0.2157, 0.6843, 0.7386], ["O", 0.5242, 0.5937, 0.7043], ["O", 0.5327, 0.8315, 0.7544], ["Sr", 0.1835, 0.4626, 0.9306], ["O", 0.727, 0.0128, 0.8036], ["Hf", 0.6512, 0.5059, 0.9357], ["O", 0.1637, 0.6732, 0.9168], ["Sr", 0.5214, 0.1599, 0.6776], ["Hf", 0.1097, 0.3035, 0.8545], ["Hf", 0.7275, 0.9049, 0.769], ["N", 0.1569, 0.191, 0.7504], ["N", 0.6077, 0.5698, 0.8969], ["O", 0.4553, 0.9983, 0.9583], ["Hf", 0.0252, 0.5439, 0.7179], ["N", 0.934, 0.9485, 0.796], ["N", 0.8374, 0.6746, 0.9549], ["Sr", 0.2413, 0.0941, 0.9357], ["Hf", 0.826, 0.9383, 0.8357], ["O", 0.5008, 0.5365, 0.6433], ["O", 0.5457, 0.3987, 0.7527], ["Hf", 0.3264, 0.8164, 0.6606], ["N", 0.0071, 0.007, 0.6425], ["N", 0.838, 0.6722, 0.6435], ["O", 0.3435, 0.6641, 0.9607], ["O", 0.6983, 0.0607, 0.6876], ["Hf", 0.8191, 0.3194, 0.9442], ["Sr", 0.45, 0.7723, 0.8577], ["Hf", 0.0049, 0.7105, 0.9287], ["Hf", 0.6895, 0.5687, 0.7329], ["N", 0.8638, 0.563, 0.7477], ["N", 0.7203, 0.712, 0.7636], ["O", 0.0034, 0.4669, 0.9607], ["O", 0.1648, 0.8304, 0.6416], ["O", 0.6608, 0.3309, 0.6402], ["N", 0.1818, 0.3137, 0.8144], ["Sr", 0.1586, 0.4793, 0.7815], ["Hf", 0.4027, 0.6831, 0.7302], ["O", 0.0572, 0.723, 0.6971], ["O", 0.1422, 0.0208, 0.6924], ["N", 0.9876, 0.4921, 0.6393], ["N", 0.4462, 0.0015, 0.8311], ["O", 0.9453, 0.4504, 0.8018], ["O", 0.0505, 0.8898, 0.7434], ["Hf", 0.0088, 0.0396, 0.7238], ["O", 0.0648, 0.8898, 0.9068], ["O", 0.6936, 0.9923, 0.8585], ["O", 0.6374, 0.7255, 0.8324], ["O", 0.6418, 0.243, 0.8574], ["Hf", 0.8308, 0.3868, 0.8775], ["N", 0.5148, 0.4084, 0.8452], ["Hf", 0.8194, 0.4816, 0.6598], ["O", 0.166, 0.836, 0.9583], ["Hf", 0.3461, 0.5278, 0.6696], ["O", 0.8789, 0.8167, 0.8591], ["O", 0.3368, 0.1718, 0.6417], ["O", 0.408, 0.7227, 0.6875], ["Hf", 0.2575, 0.8673, 0.8113], ["O", 0.678, 0.8335, 0.6419], ["Hf", 0.8136, 0.3857, 0.7705], ["Hf", 0.3404, 0.3249, 0.7321], ["O", 0.3276, 0.9602, 0.7684], ["O", 0.487, 0.3018, 0.9192], ["Hf", 0.1465, 0.1391, 0.7943], ["O", 0.1596, 0.4907, 0.6915], ["N", 0.3117, 0.1435, 0.874], ["O", 0.4678, 0.8648, 0.9057], ["O", 0.351, 0.9289, 0.6965], ["Hf", 0.4794, 0.1664, 0.7635], ["Hf", 0.8184, 0.0026, 0.6648], ["Hf", 0.3379, 0.8092, 0.9382], ["O", 0.0475, 0.734, 0.7992], ["Hf", 0.0061, 0.3543, 0.6627], ["O", 0.3138, 0.6474, 0.6386], ["Hf", 0.6502, 0.108, 0.8288], ["Hf", 0.1039, 0.962, 0.865], ["N", 0.1085, 0.1747, 0.9655], ["Sr", 0.7977, 0.0179, 0.9101], ["O", 0.9906, 0.1669, 0.6905], ["O", 0.3902, 0.1676, 0.7267], ["O", 0.3772, 0.2256, 0.7922], ["O", 0.356, 0.5041, 0.7519]]}, "structure_after_r2scan": {"lattice_angstrom": [[9.567, 5.524, 0.0], [-9.567, 5.524, 0.0], [0.0, 0.0, 46.673]], "sites_fractional": [["Ga", 0.0003, 0.5021, 0.6002], ["Ga", 0.1652, 0.8337, 0.6008], ["Ga", 0.9995, 0.0, 0.6021], ["Ga", 0.1682, 0.3352, 0.6002], ["Ga", 0.3301, 0.663, 0.5992], ["Ga", 0.3354, 0.1671, 0.6016], ["Ga", 0.5005, 0.5033, 0.6025], ["Ga", 0.6662, 0.8322, 0.6011], ["Ga", 0.498, 0.9969, 0.6012], ["Ga", 0.6652, 0.332, 0.6002], ["Ga", 0.8346, 0.6678, 0.6022], ["Ga", 0.8369, 0.1683, 0.5998], ["N", 0.1669, 0.6692, 0.5865], ["N", 0.3334, 0.0007, 0.5875], ["N", 0.1679, 0.1677, 0.5878], ["N", 0.3347, 0.4991, 0.587], ["N", 0.4997, 0.8314, 0.5875], ["N", 0.4993, 0.336, 0.5881], ["N", 0.6669, 0.6664, 0.5878], ["N", 0.8325, 0.9986, 0.5872], ["N", 0.6658, 0.1641, 0.5879], ["N", 0.8309, 0.5002, 0.5868], ["N", 0.9998, 0.834, 0.5874], ["N", 0.0029, 0.3348, 0.5864], ["Ga", 0.1664, 0.6672, 0.5452], ["Ga", 0.3331, 0.0001, 0.5457], ["Ga", 0.1667, 0.1665, 0.5459], ["Ga", 0.3338, 0.4996, 0.5453], ["Ga", 0.5005, 0.8334, 0.5456], ["Ga", 0.4996, 0.3341, 0.546], ["Ga", 0.6669, 0.6664, 0.546], ["Ga", 0.8335, 0.9995, 0.5456], ["Ga", 0.6665, 0.1662, 0.5457], ["Ga", 0.8331, 0.5006, 0.5455], ["Ga", 0.9997, 0.8332, 0.5458], ["Ga", 0.0007, 0.3338, 0.5451], ["N", 0.0, 0.5, 0.5318], ["N", 0.1667, 0.8333, 0.5318], ["N", 0.0, 0.0, 0.5318], ["N", 0.1667, 0.3333, 0.5318], ["N", 0.3333, 0.6667, 0.5318], ["N", 0.3333, 0.1667, 0.5318], ["N", 0.5, 0.5, 0.5318], ["N", 0.6667, 0.8333, 0.5318], ["N", 0.5, 0.0, 0.5318], ["N", 0.6667, 0.3333, 0.5318], ["N", 0.8333, 0.6667, 0.5318], ["N", 0.8333, 0.1667, 0.5318], ["Ga", 0.0, 0.5, 0.4899], ["Ga", 0.1667, 0.8333, 0.4899], ["Ga", 0.0, 0.0, 0.4899], ["Ga", 0.1667, 0.3333, 0.4899], ["Ga", 0.3333, 0.6667, 0.4899], ["Ga", 0.3333, 0.1667, 0.4899], ["Ga", 0.5, 0.5, 0.4899], ["Ga", 0.6667, 0.8333, 0.4899], ["Ga", 0.5, 0.0, 0.4899], ["Ga", 0.6667, 0.3333, 0.4899], ["Ga", 0.8333, 0.6667, 0.4899], ["Ga", 0.8333, 0.1667, 0.4899], ["N", 0.1667, 0.6667, 0.4761], ["N", 0.3333, 1.0, 0.4761], ["N", 0.1667, 0.1667, 0.4761], ["N", 0.3333, 0.5, 0.4761], ["N", 0.5, 0.8333, 0.4761], ["N", 0.5, 0.3333, 0.4761], ["N", 0.6667, 0.6667, 0.4761], ["N", 0.8333, 1.0, 0.4761], ["N", 0.6667, 0.1667, 0.4761], ["N", 0.8333, 0.5, 0.4761], ["N", 0.0, 0.8333, 0.4761], ["N", 1.0, 0.3333, 0.4761], ["Ga", 0.1667, 0.6667, 0.4342], ["Ga", 0.3333, 1.0, 0.4342], ["Ga", 0.1667, 0.1667, 0.4342], ["Ga", 0.3333, 0.5, 0.4342], ["Ga", 0.5, 0.8333, 0.4342], ["Ga", 0.5, 0.3333, 0.4342], ["Ga", 0.6667, 0.6667, 0.4342], ["Ga", 0.8333, 1.0, 0.4342], ["Ga", 0.6667, 0.1667, 0.4342], ["Ga", 0.8333, 0.5, 0.4342], ["Ga", 0.0, 0.8333, 0.4342], ["Ga", 1.0, 0.3333, 0.4342], ["N", 0.0, 0.5, 0.4205], ["N", 0.1667, 0.8333, 0.4205], ["N", 0.0, 0.0, 0.4205], ["N", 0.1667, 0.3333, 0.4205], ["N", 0.3333, 0.6667, 0.4205], ["N", 0.3333, 0.1667, 0.4205], ["N", 0.5, 0.5, 0.4205], ["N", 0.6667, 0.8333, 0.4205], ["N", 0.5, 0.0, 0.4205], ["N", 0.6667, 0.3333, 0.4205], ["N", 0.8333, 0.6667, 0.4205], ["N", 0.8333, 0.1667, 0.4205], ["Ga", 0.0, 0.5, 0.3786], ["Ga", 0.1667, 0.8333, 0.3786], ["Ga", 0.0, 0.0, 0.3786], ["Ga", 0.1667, 0.3333, 0.3786], ["Ga", 0.3333, 0.6667, 0.3786], ["Ga", 0.3333, 0.1667, 0.3786], ["Ga", 0.5, 0.5, 0.3786], ["Ga", 0.6667, 0.8333, 0.3786], ["Ga", 0.5, 0.0, 0.3786], ["Ga", 0.6667, 0.3333, 0.3786], ["Ga", 0.8333, 0.6667, 0.3786], ["Ga", 0.8333, 0.1667, 0.3786], ["N", 0.1667, 0.6667, 0.3649], ["N", 0.3333, 1.0, 0.3649], ["N", 0.1667, 0.1667, 0.3649], ["N", 0.3333, 0.5, 0.3649], ["N", 0.5, 0.8333, 0.3649], ["N", 0.5, 0.3333, 0.3649], ["N", 0.6667, 0.6667, 0.3649], ["N", 0.8333, 1.0, 0.3649], ["N", 0.6667, 0.1667, 0.3649], ["N", 0.8333, 0.5, 0.3649], ["N", 0.0, 0.8333, 0.3649], ["N", 1.0, 0.3333, 0.3649], ["H", 0.3333, 1.0, 0.343], ["H", 0.1667, 0.1667, 0.343], ["H", 0.3333, 0.5, 0.343], ["H", 0.5, 0.8333, 0.343], ["H", 0.6667, 0.6667, 0.343], ["H", 0.6667, 0.1667, 0.343], ["H", 0.8333, 0.5, 0.343], ["H", 0.0, 0.8333, 0.343], ["H", 1.0, 0.3333, 0.343], ["Ga", 0.003, 0.496, 0.9998], ["Ga", 0.1651, 0.8339, 0.9985], ["Ga", 0.0215, 0.0209, 0.9991], ["Ga", 0.1635, 0.311, 0.0004], ["Ga", 0.3341, 0.6623, 0.0002], ["Ga", 0.3161, 0.1709, 0.0018], ["Ga", 0.4996, 0.5004, 0.9988], ["Ga", 0.6687, 0.8337, 0.0066], ["Ga", 0.4955, 0.0071, 0.9967], ["Ga", 0.665, 0.3355, 0.001], ["Ga", 0.8377, 0.6712, 0.9952], ["Ga", 0.8325, 0.1638, 0.0004], ["N", 0.1683, 0.6679, 0.0128], ["N", 0.3294, 0.0038, 0.0124], ["N", 0.1651, 0.1649, 0.0219], ["N", 0.3291, 0.4931, 0.0126], ["N", 0.5004, 0.8377, 0.0125], ["N", 0.4957, 0.3319, 0.0133], ["N", 0.6684, 0.6662, 0.0134], ["N", 0.8396, 0.0, 0.0129], ["N", 0.6637, 0.1652, 0.0132], ["N", 0.837, 0.5029, 0.0131], ["N", 0.0016, 0.8397, 0.0116], ["N", 0.0027, 0.3287, 0.0137], ["Ga", 0.1662, 0.6669, 0.0551], ["Ga", 0.3322, 0.0007, 0.0548], ["Ga", 0.1666, 0.1667, 0.0603], ["Ga", 0.3321, 0.4977, 0.0549], ["Ga", 0.4985, 0.8346, 0.0556], ["Ga", 0.4988, 0.3326, 0.0554], ["Ga", 0.6676, 0.6646, 0.0556], ["Ga", 0.837, 0.0021, 0.0558], ["Ga", 0.6656, 0.1662, 0.0551], ["Ga", 0.8344, 0.5012, 0.0548], ["Ga", 0.0001, 0.8346, 0.0541], ["Ga", 0.0013, 0.3331, 0.0553], ["N", 0.0, 0.5, 0.0694], ["N", 0.1667, 0.8333, 0.0694], ["N", 0.0, 0.0, 0.0694], ["N", 0.1667, 0.3333, 0.0694], ["N", 0.3333, 0.6667, 0.0694], ["N", 0.3333, 0.1667, 0.0694], ["N", 0.5, 0.5, 0.0694], ["N", 0.6667, 0.8333, 0.0694], ["N", 0.5, 0.0, 0.0694], ["N", 0.6667, 0.3333, 0.0694], ["N", 0.8333, 0.6667, 0.0694], ["N", 0.8333, 0.1667, 0.0694], ["Ga", 0.0, 0.5, 0.1113], ["Ga", 0.1667, 0.8333, 0.1113], ["Ga", 0.0, 0.0, 0.1113], ["Ga", 0.1667, 0.3333, 0.1113], ["Ga", 0.3333, 0.6667, 0.1113], ["Ga", 0.3333, 0.1667, 0.1113], ["Ga", 0.5, 0.5, 0.1113], ["Ga", 0.6667, 0.8333, 0.1113], ["Ga", 0.5, 0.0, 0.1113], ["Ga", 0.6667, 0.3333, 0.1113], ["Ga", 0.8333, 0.6667, 0.1113], ["Ga", 0.8333, 0.1667, 0.1113], ["N", 0.1667, 0.6667, 0.125], ["N", 0.3333, 1.0, 0.125], ["N", 0.1667, 0.1667, 0.125], ["N", 0.3333, 0.5, 0.125], ["N", 0.5, 0.8333, 0.125], ["N", 0.5, 0.3333, 0.125], ["N", 0.6667, 0.6667, 0.125], ["N", 0.8333, 1.0, 0.125], ["N", 0.6667, 0.1667, 0.125], ["N", 0.8333, 0.5, 0.125], ["N", 0.0, 0.8333, 0.125], ["N", 1.0, 0.3333, 0.125], ["Ga", 0.1667, 0.6667, 0.1669], ["Ga", 0.3333, 1.0, 0.1669], ["Ga", 0.1667, 0.1667, 0.1669], ["Ga", 0.3333, 0.5, 0.1669], ["Ga", 0.5, 0.8333, 0.1669], ["Ga", 0.5, 0.3333, 0.1669], ["Ga", 0.6667, 0.6667, 0.1669], ["Ga", 0.8333, 1.0, 0.1669], ["Ga", 0.6667, 0.1667, 0.1669], ["Ga", 0.8333, 0.5, 0.1669], ["Ga", 0.0, 0.8333, 0.1669], ["Ga", 1.0, 0.3333, 0.1669], ["N", 0.0, 0.5, 0.1807], ["N", 0.1667, 0.8333, 0.1807], ["N", 0.0, 0.0, 0.1807], ["N", 0.1667, 0.3333, 0.1807], ["N", 0.3333, 0.6667, 0.1807], ["N", 0.3333, 0.1667, 0.1807], ["N", 0.5, 0.5, 0.1807], ["N", 0.6667, 0.8333, 0.1807], ["N", 0.5, 0.0, 0.1807], ["N", 0.6667, 0.3333, 0.1807], ["N", 0.8333, 0.6667, 0.1807], ["N", 0.8333, 0.1667, 0.1807], ["Ga", 0.0, 0.5, 0.2226], ["Ga", 0.1667, 0.8333, 0.2226], ["Ga", 0.0, 0.0, 0.2226], ["Ga", 0.1667, 0.3333, 0.2226], ["Ga", 0.3333, 0.6667, 0.2226], ["Ga", 0.3333, 0.1667, 0.2226], ["Ga", 0.5, 0.5, 0.2226], ["Ga", 0.6667, 0.8333, 0.2226], ["Ga", 0.5, 0.0, 0.2226], ["Ga", 0.6667, 0.3333, 0.2226], ["Ga", 0.8333, 0.6667, 0.2226], ["Ga", 0.8333, 0.1667, 0.2226], ["N", 0.1667, 0.6667, 0.2363], ["N", 0.3333, 1.0, 0.2363], ["N", 0.1667, 0.1667, 0.2363], ["N", 0.3333, 0.5, 0.2363], ["N", 0.5, 0.8333, 0.2363], ["N", 0.5, 0.3333, 0.2363], ["N", 0.6667, 0.6667, 0.2363], ["N", 0.8333, 1.0, 0.2363], ["N", 0.6667, 0.1667, 0.2363], ["N", 0.8333, 0.5, 0.2363], ["N", 0.0, 0.8333, 0.2363], ["N", 1.0, 0.3333, 0.2363], ["H", 0.3333, 1.0, 0.2582], ["H", 0.1667, 0.1667, 0.2582], ["H", 0.3333, 0.5, 0.2582], ["H", 0.5, 0.8333, 0.2582], ["H", 0.6667, 0.6667, 0.2582], ["H", 0.6667, 0.1667, 0.2582], ["H", 0.8333, 0.5, 0.2582], ["H", 0.0, 0.8333, 0.2582], ["H", 1.0, 0.3333, 0.2582], ["O", 0.6659, 0.2079, 0.7412], ["Hf", 0.1817, 0.1683, 0.6621], ["Hf", 0.43, 0.37, 0.8852], ["Sr", 0.5324, 0.1047, 0.8998], ["Hf", 0.0037, 0.8386, 0.6668], ["O", 0.4703, 0.9695, 0.6404], ["O", 0.2556, 0.6844, 0.8173], ["O", 0.1452, 0.8028, 0.8506], ["O", 0.9553, 0.3666, 0.7459], ["O", 0.709, 0.5242, 0.6904], ["O", 0.1818, 0.345, 0.6417], ["Hf", 0.8087, 0.1867, 0.7186], ["O", 0.8263, 0.1545, 0.9616], ["N", 0.0129, 0.4195, 0.858], ["Hf", 0.2195, 0.8669, 0.7284], ["Hf", 0.0265, 0.5938, 0.834], ["Hf", 0.7023, 0.6108, 0.8576], ["N", 0.8703, 0.371, 0.691], ["O", 0.8671, 0.1712, 0.6388], ["Hf", 0.9271, 0.777, 0.7747], ["O", 0.8504, 0.498, 0.9149], ["O", 0.2575, 0.3904, 0.8863], ["O", 0.2987, 0.3338, 0.6908], ["O", 0.6726, 0.3401, 0.9613], ["N", 0.7933, 0.2263, 0.9062], ["Hf", 0.6771, 0.6719, 0.6682], ["N", 0.8364, 0.844, 0.6893], ["O", 0.5136, 0.5047, 0.9604], ["N", 0.9963, 0.0885, 0.8595], ["O", 0.6403, 0.242, 0.7952], ["N", 0.8456, 0.5484, 0.8522], ["Sr", 0.4903, 0.5031, 0.7978], ["N", 0.8427, 0.0435, 0.7395], ["Hf", 0.4212, 0.189, 0.8357], ["O", 0.2052, 0.0254, 0.8219], ["N", 0.216, 0.6828, 0.7383], ["O", 0.5175, 0.5872, 0.7034], ["O", 0.5333, 0.8347, 0.7535], ["Sr", 0.1936, 0.4654, 0.9302], ["O", 0.7288, 0.0135, 0.8028], ["Hf", 0.6531, 0.5, 0.9353], ["O", 0.1631, 0.6665, 0.9171], ["Sr", 0.5202, 0.1588, 0.6781], ["Hf", 0.1098, 0.3009, 0.8544], ["Hf", 0.7269, 0.9044, 0.7683], ["N", 0.1598, 0.1946, 0.7503], ["N", 0.611, 0.5655, 0.8967], ["O", 0.4568, 0.997, 0.9577], ["Hf", 0.0259, 0.542, 0.7175], ["N", 0.9349, 0.9488, 0.7952], ["N", 0.8408, 0.6677, 0.9555], ["Sr", 0.2559, 0.0862, 0.933], ["Hf", 0.825, 0.936, 0.8344], ["O", 0.4982, 0.5352, 0.6425], ["O", 0.5484, 0.3992, 0.7528], ["Hf", 0.3228, 0.8137, 0.6609], ["N", 0.0063, 0.0045, 0.6424], ["N", 0.8364, 0.6689, 0.6433], ["O", 0.3495, 0.6653, 0.9607], ["O", 0.6972, 0.0589, 0.6875], ["Hf", 0.8261, 0.319, 0.9438], ["Sr", 0.4489, 0.7717, 0.856], ["Hf", 0.0054, 0.7052, 0.9282], ["Hf", 0.6905, 0.5675, 0.7325], ["N", 0.8648, 0.5635, 0.747], ["N", 0.7218, 0.7134, 0.7626], ["O", 0.0109, 0.4676, 0.9606], ["O", 0.162, 0.8277, 0.6412], ["O", 0.6595, 0.3283, 0.6397], ["N", 0.1829, 0.312, 0.8144], ["Sr", 0.1559, 0.4747, 0.781], ["Hf", 0.4039, 0.6828, 0.73], ["O", 0.0577, 0.721, 0.6967], ["O", 0.1412, 0.0182, 0.692], ["N", 0.9863, 0.4889, 0.6394], ["N", 0.4464, 0.001, 0.8296], ["O", 0.9436, 0.4523, 0.8007], ["O", 0.0511, 0.89, 0.7429], ["Hf", 0.0127, 0.0427, 0.7241], ["O", 0.0675, 0.8845, 0.906], ["O", 0.6906, 0.9898, 0.8576], ["O", 0.6394, 0.7245, 0.8314], ["O", 0.6453, 0.2414, 0.8568], ["Hf", 0.8317, 0.3846, 0.8769], ["N", 0.5156, 0.4059, 0.8451], ["Hf", 0.8171, 0.4779, 0.6597], ["O", 0.1667, 0.8316, 0.958], ["Hf", 0.3446, 0.526, 0.6698], ["O", 0.8795, 0.8176, 0.8588], ["O", 0.3349, 0.1705, 0.6414], ["O", 0.4063, 0.7213, 0.6873], ["Hf", 0.2578, 0.8653, 0.8101], ["O", 0.6776, 0.8325, 0.6413], ["Hf", 0.812, 0.3849, 0.7697], ["Hf", 0.343, 0.3275, 0.7318], ["O", 0.3266, 0.9595, 0.7675], ["O", 0.4943, 0.2985, 0.9186], ["Hf", 0.147, 0.1389, 0.794], ["O", 0.1585, 0.4875, 0.6911], ["N", 0.3124, 0.1412, 0.8738], ["O", 0.4583, 0.8593, 0.9046], ["O", 0.35, 0.9287, 0.6963], ["Hf", 0.4792, 0.1656, 0.7631], ["Hf", 0.8167, 0.9992, 0.6652], ["Hf", 0.3373, 0.8066, 0.938], ["O", 0.0475, 0.733, 0.7984], ["Hf", 0.0043, 0.3499, 0.6627], ["O", 0.3114, 0.6463, 0.6385], ["Hf", 0.6505, 0.1081, 0.8276], ["Hf", 0.1035, 0.9574, 0.864], ["N", 0.1623, 0.1767, 0.9691], ["Sr", 0.8117, 0.0195, 0.9042], ["O", 0.991, 0.1647, 0.69], ["O", 0.3934, 0.1713, 0.7261], ["O", 0.3771, 0.2244, 0.7919], ["O", 0.3584, 0.5057, 0.752]]}, "definitions": "The barrier for holes is the channel's valence edge less the insulator's, and that for electrons is the insulator's conduction edge less the channel's. By our own rule, the glass's valence edge passes over one filled level for every 20 anions, which in oxides usually puts it 0.2 to 0.7 eV under the highest, and with nitrogen can put it further. Its conduction edge passes over up to as many empty levels that are spread over fewer than ten atoms.", "run_times": ["r²SCAN and HSE06 on the channel's crystal (4 atoms): 11 s on 16 vCPUs (Intel Xeon).", "melt, quench and vibrations of the glass with PET-MAD, 6 runs (103 atoms): 1,780 to 2,377 s each on 4 vCPUs (AMD EPYC).", "r²SCAN relaxation of the glass in the DFT code, 6 runs (103 atoms): 278 to 974 s each on 16 vCPUs (AMD EPYC, Intel Xeon).", "levels of the glass in the DFT code, once with HSE06 and twice with dielectric-dependent PBE0, 6 runs (103 atoms): 514 to 1,529 s each on 16 vCPUs (AMD EPYC, Intel Xeon).", "melt and quench of the insulator on the channel with PET-MAD, 10 runs (284 atoms): 1,105 to 1,804 s each on 16 vCPUs (AMD EPYC, Intel Xeon).", "r²SCAN relaxation of the stack in the DFT code, 10 runs (374 atoms): 519 to 930 s each on 16 vCPUs (AMD EPYC, Intel Xeon)."]}